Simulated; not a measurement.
{"formula": "Mg2Ge3O8", "space_group": "C2/m", "property": "point defect", "of": {"defect": "Li on Mg's site"}, "method": {"name": "DD-RSH-CAM supercell at one k-point, with the atoms held where r²SCAN left them after a search in PBEsol, and corrected for its size", "program": "VASP 6.6.1, with our DFT code for the band gap and the permittivities, and pydefect 0.10.1 for the correction", "known_error": "Four deep acceptors' levels were 0.4 to 1.2 eV deeper than measured."}, "notes": ["Charges from +3 to −1 were calculated, in a supercell of 78 atoms whose images lie 9.8 Å apart. There, at one mean-value k-point, away from Γ, VASP relaxed 14 defect structures with PBEsol, and then, with r²SCAN, the best at each charge that the defect held. A relaxation stops, often at its first step in the second functional, once it is predicted to gain under 4 meV more in the first or 8 meV in the second, and that gain is counted. One that runs out of steps may have up to 50 meV left. The size correction (after Kumagai and Oba) uses a static permittivity of 7.5 to 10.8 by axis.", "VASP then ran DD-RSH-CAM on four of the defect's structures and on the perfect cell, with the atoms held. Those are the states that were stable in r²SCAN or might become so, and the hybrid hasn't tested any other charge. The valence-band top is the perfect cell's highest level, moved by r²SCAN's step from its k-point to the true top, and the gap of 7.2 eV is DD-RSH-CAM's by our DFT code. DD-RSH-CAM's share of exact exchange falls from 100% at short range to 30% at long range, which is the inverse of the crystal's electronic permittivity, and is half way between at 0.3 Å.", "This Li has no valence electron left to give once the defect's charge is −1, so at +1 the further holes are on the host's atoms. Only the nearest neighbours are listed, so longer bonds may be left out.", "The remaining notes are on the crystal's structure and ground state.", "The gap in r²SCAN is typically 20 to 30% too narrow, by our tests."], "caution": "Some of these results are doubtful; see the notes after them.", "values": {"host_band_gap_eV": 7.21, "stable_charges": [1, 0, -1], "further_charges_may_be_stable": true, "transition_levels": [{"charges": "+1/0", "above_valence_band_eV": 1.28, "below_conduction_band_eV": 5.93}, {"charges": "0/-1", "above_valence_band_eV": 2.64, "below_conduction_band_eV": 4.57}]}, "structure": {"cell": {"a": 9.912, "b": 5.691, "c": 4.882, "beta": 102.67}, "sites": [["Mg", "4i", 0.2874, 0, 0.8953], ["Ge", "2a", 0, 0, 0], ["Ge", "4h", 0, 0.2603, 0.5], ["O", "4i", 0.0999, 0, 0.3728], ["O", "4i", 0.3946, 0, 0.5992], ["O", "8j", 0.1135, 0.2262, 0.8697]], "relaxed_in": "r²SCAN", "starting_structure": "a calculated one from the Alexandria database"}, "ground_state": {"method": "r²SCAN", "program": "our DFT code", "energy_above_hull_meV_per_atom": 37, "magnetic_order": "none"}, "notes_on_the_results": {"notes": ["As the Fermi level rises through the gap, the defect's charge goes from +1 to 0, then −1. (+1/0) lies 1.28 eV above the valence-band top and 5.93 eV below the conduction-band bottom. (0/−1) lies 2.64 eV above the valence-band top and 4.57 eV below the conduction-band bottom.", "Counting from the valence-band top, the study from r²SCAN's energies, in HSE06's gap of 5.3 eV, has (0/−1) at 1.66 eV. That puts (0/−1) 3.65 eV below HSE06's conduction-band bottom. That study's energy at a charge of 0 isn't plain r²SCAN's, whose self-interaction tends to spread a carrier. The trapped hole's energy is taken from its orbital, as calculated in the same structure without that carrier.", "At a charge of −1, it has 5 O at 1.94 to 2.22 Å, where Mg had 5 O at 1.97 to 2.13 Å. At a charge of 0, with one unpaired electron and 84% of the atoms' spin on one O, it has 5 O at 2.01 to 2.15 Å, where Mg had 5 O at 1.97 to 2.13 Å. At a charge of +1, it has 5 O at 1.96 to 2.21 Å, where Mg had 5 O at 1.97 to 2.13 Å, and 2 O atoms have moved 0.6 to 0.7 Å off their sites, and two O have formed a bond of 1.55 Å.", "At a charge of +1, DD-RSH-CAM leaves a force of 1.1 eV/Å, net of any in the perfect cell, on an atom, so that state might gain up to some tenths of an eV by relaxing. With self-interaction taken out, the study in r²SCAN traps a hole 1.66 eV from the valence-band top, at a charge of 0. Methods can differ by half an eV or more on such a carrier, even on one structure.", "No starting structure put a second hole into the first one's distortion, so a state with two may lie lower than any here, which would deepen its level or add one.", "In the study in r²SCAN, the last hole at a charge of +1 is bound hardly more deeply, if at all, than one that traps itself in the perfect crystal, which gains 0.92 eV with its self-interaction avoided. So it may belong or pass to the host, and that charge may not be stable. In our tests on nine oxides of Zn, Cd or main-group metals, DD-RSH-CAM's gap was always wider than the measured one, by 0.7 eV on average. So this gap may be too wide, and levels may lie nearer one edge or both than is given."]}, "run_times": {"this_property": ["Our DFT code, r²SCAN DFPT permittivity and Born charges with their ground state (13 atoms, 64 k-points, further k-points of its own for the field's response): 11 s on 16 vCPUs (AMD EPYC).", "Our DFT code, RPA@r²SCAN dielectric matrix at one q-point with its ground state (13 atoms, 6 k-points, 1,206 empty bands, 150 eV screening cutoff): 22 s on 16 vCPUs (AMD EPYC).", "Our DFT code, DD-RSH-CAM single point (13 atoms, 48 k-points): 33 s on 16 vCPUs (AMD EPYC).", "Our DFT code, DD-RSH-CAM's screened stand-in single point with band energies (13 atoms, 48 k-points, bands at 1 k-point): 42 s on 16 vCPUs (AMD EPYC).", "Our DFT code, r²SCAN single point (13 atoms, 64 k-points): 5 s on 4 vCPUs (AMD EPYC 9R45).", "Our DFT code, HSE06 single point with band energies (13 atoms, 48 k-points, bands at 1 k-point): 29 s on 16 vCPUs (AMD EPYC).", "Our DFT code, r²SCAN single point with band energies (13 atoms, 150 k-points, bands at 4 k-points): 8 s on 4 vCPUs (Intel Xeon Platinum 8488C).", "Our DFT code, r²SCAN DFPT Γ-point phonons, permittivity and Born charges with their ground state (13 atoms, 64 k-points, further k-points of its own for the field's response): 82 s on 4 vCPUs (Intel Xeon Platinum 8259CL).", "pydefect, finite-size charge corrections, 25 runs: 2 to 3 s each on 4 vCPUs (AMD EPYC), summing to 54 s.", "Its runs, timed or not, include those on the perfect crystal, and the semilocal search for the defect's structures."]}}